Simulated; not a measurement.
{"formula": "Mg8Pd2Sn", "space_group": "Imm2", "property": "Mössbauer parameters", "of": {"nucleus": "119Sn"}, "method": {"name": "r²SCAN", "program": "dft", "known_error": "In our tests its isomer shifts missed 27 measured ones by 0.12 mm/s on average, and its splittings were typically a quarter off, and too large for tin(II)."}, "notes": ["The parameters are for atoms at rest. Velocities are for the γ ray of 23.87 keV. The splitting has the sign of eQVzz, for the excited level's tabulated quadrupole moment Q of −132 mb (Stone, IAEA, INDC(NDS)-0833, 2021).", "The isomer shift is against CaSnO₃ or SnO₂, from the density at the nucleus by a straight line that is fitted to the measured shifts of 27 sites. How well it ranks similar crystals hasn't been tested.", "Spin–orbit coupling is left out, which can move the gradients at and beside Sn. In our tests it moved some heavy elements' by next to nothing, and Bi's in Bi₂Se₃ by over half."], "values": {"sites": {"Sn": {"isomer_shift_mm_per_s": 1.95, "quadrupole_splitting_mm_per_s": -0.16, "Vzz_1e21_V_per_m2": 1.92, "asymmetry": 0.31, "Vzz_axis": "along b"}}}, "structure": {"cell": {"a": 4.587, "b": 14.167, "c": 6.799}, "sites": [["Mg", "2a", 0, 0, 0], ["Mg", "2b", 0, 0.5, 0.2171], ["Mg", "4d", 0, 0.166, 0.6813], ["Mg", "4d", 0, 0.2083, 0.1215], ["Mg", "4d", 0, 0.3805, 0.8194], ["Pd", "4d", 0, 0.3388, 0.4281], ["Sn", "2a", 0, 0, 0.4228]], "relaxed_in": "r²SCAN", "starting_structure": "a calculated one from the Alexandria database"}, "ground_state": {"method": "r²SCAN", "program": "dft", "energy_above_hull_meV_per_atom": 60, "magnetic_order": "none"}, "notes_on_the_results": {"notes": ["At Sn, a coarser mesh of k-points changes the quadrupole splitting by 0.03 mm/s.", "By Löwdin's projections, Sn's valence shell holds 1.78 s and 4.48 p electrons, of which the p orbital along the axis of Vzz holds 1.48 electrons, and the two across it 1.50 each on average. These counts move charge from anions to cations, so they compare only between sites with like neighbours, and to about 0.03 electron. In our tests an imbalance of under 0.2 electron followed the gradient poorly. In a few test crystals an s electron was worth about +3.6 mm/s of shift, and a p electron −0.4."]}, "run_times": {"this_property": ["r²SCAN single point with electric field gradients (11 atoms, 960 k-points): 21 s on 16 vCPUs (AMD EPYC).", "r²SCAN single point with electric field gradients (11 atoms, 432 k-points): 34 s on 4 vCPUs (AMD EPYC).", "r²SCAN single point (11 atoms, 432 k-points): 52 s on 4 vCPUs (AMD EPYC).", "Together these used 11 vCPU-minutes."]}}